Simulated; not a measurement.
{"formula": "TbTmSi2O7", "space_group": "C2", "property": "relaxed structure and formation energy", "method": {"name": "r²SCAN", "program": "our DFT code", "known_error": "On compounds of trivalent lanthanides with 4f in the core in our tests, it missed measured volumes by 1.5% and five formation enthalpies by 0.1 eV per atom on average. Its competing phases and elements may have used any of our builds. Put on one zero, their energies agreed within 0.13 meV per atom in nine of ten, but about one magnetic run in fifty ended in another state."}, "notes": ["A learned potential took the relaxation's first steps, and DFT finished it. No distortion of lower symmetry was looked for, except any that an order of spins or orbitals brings, so the crystal may be unstable against one.", "The hull is built from a list of measured and predicted phases of these elements, in the same method. Most of those were relaxed by a learned potential and then loosely by DFT, which in a few left the potential's cell as it was.", "A label such as O1 counts that element's sites, in the structure's order.", "Our list of phases has no other structure of this formula, so none was compared.", "Tb and Tm are calculated as trivalent, with their 4f electrons held in the core, so those moments and levels are left out. Their PAW files are pslibrary's, regenerated with an added f projector that was set by agreement with VASP.", "The gap in r²SCAN is usually too narrow, unless a real 4f level lies inside it."], "structure": {"cell": {"a": 6.847, "b": 8.922, "c": 4.724, "beta": 101.74}, "sites": [["Tb", "2a", 0, 0, 0], ["Tm", "2a", 0, 0.3876, 0], ["Si", "4c", 0.2187, 0.6982, 0.4133], ["O", "2b", 0, 0.7131, 0.5], ["O", "4c", 0.1192, 0.1964, 0.2844], ["O", "4c", 0.2282, 0.546, 0.2249], ["O", "4c", 0.2446, 0.8455, 0.2196]], "relaxed_in": "r²SCAN", "before_relaxation": {"source": "a calculated one from the Alexandria database", "space_group": "C2", "cell": {"a": 6.889, "b": 9.023, "c": 4.774, "beta": 101.87}, "sites": [["Tb", "2a", 0, 0, 0], ["Tm", "2a", 0, 0.3857, 0], ["Si", "4c", 0.2181, 0.6966, 0.4111], ["O", "2b", 0, 0.7104, 0.5], ["O", "4c", 0.1186, 0.195, 0.286], ["O", "4c", 0.2277, 0.5446, 0.2229], ["O", "4c", 0.2426, 0.8441, 0.2175]]}}, "values": {"formation_energy_eV_per_atom": -3.534, "energy_above_hull_meV_per_atom": 2, "band_gap_eV": 5.41, "gap_is_direct": true, "least_direct_gap_eV": 5.41, "density_g_per_cm3": 5.83, "volume_Å3_per_atom": 12.84, "magnetic_order_without_4f_moments": "none", "dimensions_of_bonding": 3, "is_polar": true, "nearest_neighbours_Å": {"Si–O": 1.62, "Tm–O": 2.21, "Tb–O": 2.25}, "neighbours": {"Tb": "6 O (2 at 2.25, 2 at 2.26 and 2 at 2.36 Å)", "Tm": "6 O (2 at 2.21, 2 at 2.22 and 2 at 2.24 Å)", "Si": "4 O (1 at 1.62, 2 at 1.63 and 1 at 1.64 Å) [SiO₄ tetrahedron, angles 106 to 112°]", "O1": "2 Si at 1.64 Å (171° apart)", "O2, O3 and O4": "1 Si at 1.62 to 1.63 Å, 1 Tm at 2.21 to 2.24 Å and 1 Tb at 2.25 to 2.36 Å"}, "shortest_distances_of_other_pairs_Å": {"Si–Si": 3.26, "Tm–Si": 3.45, "Tb–Tm": 3.46, "Tb–Si": 3.48}, "lowest_mixture_of_other_formulas": [{"formula": "Tb2Si2O7", "space_group": "P-1", "share_of_atoms": 0.5, "formation_energy_eV_per_atom": -3.51, "structure_is_from": "the Materials Project"}, {"formula": "Tm2Si2O7", "space_group": "C2/m", "share_of_atoms": 0.5, "formation_energy_eV_per_atom": -3.562, "structure_is_from": "the Materials Project"}], "energy_above_that_mixture_meV_per_atom": 2}, "notes_on_the_results": {"notes": ["Through its 6 O, Tb shares edges with 3 Tm, and corners with 6 Si. Through its 6 O, Tm shares edges with 3 Tb, and corners with 6 Si. Through its 4 O, Si shares corners with 3 Tb, 3 Tm and 1 Si (Si–O–Si 171°).", "The formation energy is relative to hcp Tb (taken without spin, though weak 5d moments would lower that metal by about 20 meV per atom in r²SCAN with 4f frozen), hcp Tm (taken without spin, though weak 5d moments would lower that metal by about 25 meV per atom in r²SCAN with 4f frozen), diamond Si and O₂ molecules.", "Holding 4f in the core leaves false steps in formation energy from one lanthanide to the next. In our tests against measurement, and relative to La₂O₃, the sesquioxides in plain r²SCAN are bound too weakly by 0.4 eV for each Pr, 0.25 for Nd and 0.1 for Sm, and too strongly by up to 0.1 for Tb to Er and 0.2 for Tm. Gd's and Lu's, with 4f in the valence, are 0.15 and 0.2 too weak on that scale. The steps are smaller in alloys. The energy above the hull mostly cancels these steps. A frozen 4f shell overstates the lanthanides' contraction. In our r²SCAN tests against measured cells, insulators' volumes were typically 2% too large with Pr or Nd and 1 to 2% too small with Dy to Tm, against 0.5% too large with Y, La or Lu. Tb's filled 4f level can really lie above the anions' bands, and narrow the gap greatly. Tb₂O₃'s measured optical gap is 3.8 eV (quoted by Gillen et al., arXiv:1208.0503), while in our test HSE06 gave 5.1 with Tb's 4f shell frozen. Tm's empty 4f level may really lie below the conduction band, and narrow the gap.", "No moments survive from a start with parallel spins.", "The band gap is direct, at Γ."]}, "run_times": {"relaxation_and_ground_state": ["The learned potential PET-OMat, first guess at the structure, which DFT may not use (11 atoms): 6 s on 4 vCPUs (AMD EPYC).", "Our DFT code, r²SCAN single point, 2 runs (11 atoms): 19 s (75 k-points, spin-polarised) and 22 s (288 k-points) on 4 vCPUs (Intel Xeon).", "Our DFT code, r²SCAN relaxation (11 atoms, 75 k-points, 5 steps): 14 s on 4 vCPUs (Intel Xeon).", "Our DFT code, r²SCAN single point with band energies, 2 runs (11 atoms, 75 k-points): 10 s (bands at 5 k-points) and 21 s (bands at 114 k-points) on 4 vCPUs (Intel Xeon).", "Together these used 6.1 vCPU-minutes."]}}